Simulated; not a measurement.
{"formula": "Sc4Ru5Sn", "space_group": "P4/mmm", "property": "orbital make-up of the electronic states", "method": {"name": "r²SCAN, with Löwdin's projections of the states", "program": "our DFT code", "known_error": "In our tests on 61 crystals, our DFT code and VASP agreed within 0.05 eV on a centre and 1 point on a share nine times in ten, but another choice of orbitals often changes a share by 10 to 60% of itself, and typically moves a centre by 0.1 eV, or by 0.3 for an early metal's d and 0.7 for a metal's p."}, "notes": ["Our DFT code projects the states on free atoms' orbitals, made orthogonal by Löwdin's method, and our own script averages over energy, so counts and shares are approximate.", "A shell's centre is the mean energy of the middle 80% of its filled states, over all its element's atoms, and its marks are the means around their 10% and 90% points. Its count includes its share of the bonds, so a formally empty shell has one too.", "Energies are from the Fermi level, and states are counted down to −12 eV, or −17 for Sc 3d, Sn 5s and Sn 5p. A shell may have gaps between its marks, so its centre is a mean and needn't be a level. Weight in a distant band can pull a mark far out, and the centre too.", "Densities of states are of both spins, and are converged to about 5%, except beside narrow peaks and in dips. Those at the Fermi level are averaged over about 0.1 eV, so beside a steep edge they take in its tail.", "The rest of the states lies in shells that aren't named, such as most elements' outer s, or in no orbital, as between the atoms. Most metals' empty p shells aren't projected on, so their neighbours' counts and shares take in part of that weight.", "The d shell of Sc is wide enough to take in part of the neighbours' states, so its weight in the filled states and at the Fermi level can be too high.", "These states are calculated without spin–orbit coupling, which would split Sn 5p."], "structure": {"cell": {"a": 3.205, "c": 15.877}, "sites": [["Sc", "2g", 0, 0, 0.1002], ["Sc", "2g", 0, 0, 0.3006], ["Ru", "1c", 0.5, 0.5, 0], ["Ru", "2h", 0.5, 0.5, 0.2009], ["Ru", "2h", 0.5, 0.5, 0.403], ["Sn", "1b", 0, 0, 0.5]], "relaxed_in": "r²SCAN", "starting_structure": "a calculated one from the Alexandria database"}, "values": {"filled_shells": {"Sc 3d": {"electrons_per_atom": 1.8, "centre_eV": -1.81, "lower_mark_eV": -3.2, "upper_mark_eV": -0.5}, "Ru 4d": {"electrons_per_atom": 7.6, "centre_eV": -1.71, "lower_mark_eV": -3.2, "upper_mark_eV": -0.5}, "Sn 5s": {"electrons_per_atom": 1.2, "centre_eV": -8.38, "lower_mark_eV": -10.2, "upper_mark_eV": -4.2}, "Sn 5p": {"electrons_per_atom": 2.5, "centre_eV": -3.9, "lower_mark_eV": -7.0, "upper_mark_eV": -1.2}}, "states_at_the_fermi_level_per_eV_per_atom": 0.53, "mean_states_per_eV_per_atom_in_ranges_from_the_fermi_level": {"−1.5 to 0 eV": 1.44, "−0.3 to 0 eV": 0.92, "0 to 0.3 eV": 0.47, "0 to 1.5 eV": 0.29}, "shares_at_the_fermi_level_percent": {"Ru 4d": 56, "Sc 3d": 23, "Sn 5p": 2, "the rest": 18}, "states_at_the_fermi_level_per_eV_per_atom_of_its_element": {"Sc 3d": 0.3, "Ru 4d": 0.6, "Sn 5s": 0.016, "Sn 5p": 0.11}}, "ground_state": {"method": "r²SCAN", "program": "our DFT code", "energy_above_hull_meV_per_atom": 45, "magnetic_order": "none"}, "notes_on_the_results": {"notes": ["Within 1.5 eV of the Fermi level the density of states, per eV and atom and averaged over about 0.1 eV, is highest (1.99) at −0.80 eV. Within 1.5 eV of the Fermi level it is lowest (0.10) at +1.20 eV."]}, "run_times": {"this_property": ["Our DFT code, r²SCAN single point with density of states (10 atoms, 363 k-points, 2,000-point k-mesh for the density of states): 20 s on 16 vCPUs (AMD EPYC)."]}}